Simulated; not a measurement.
{"formula": "BaZn(TeO3)Cl2", "space_group": "Pnma", "property": "refractive index and optical absorption", "method": {"name": "r²SCAN by independent particles, moved to HSE06's gap, without excitons, local fields, phonons or spin–orbit coupling", "program": "dft", "known_error": "In our tests on 54 crystals with direct gaps over 1.2 eV, it missed the refractive index measured below the gap by 3% on average, while Abbe numbers were about a quarter too high, and absorption near the edge was often only half the measured."}, "notes": ["If p, d or f levels of Te form a band edge, spin–orbit coupling mixes them, which can brighten a weak or forbidden transition, though not one that parity forbids.", "The remaining notes are on the crystal's structure and ground state.", "The gap in r²SCAN is typically 20 to 30% too narrow, by our tests."], "caution": "Some of these results are doubtful; see the notes after them.", "values": {"refractive_index_at_long_wavelengths": 1.81, "electronic_permittivity": 3.29, "refractive_index_at_589_nm": 1.85, "refractive_index_at_589_nm_by_polarisation": {"along a": 1.86, "along b": 1.85, "along c": 1.84}, "birefringence_at_long_wavelengths": 0.021, "birefringence_at_589_nm": 0.025, "abbe_number": 35, "onset_of_direct_absorption_at_1_per_μm_eV": 5.29, "onset_above_band_gap_eV": 0.12, "onset_of_direct_absorption_at_10_per_μm_eV": 5.47, "direct_absorption_at_589_nm_per_μm": 0, "efficiency_of_an_ideal_solar_cell_0.5_μm_thick_by_direct_absorption_percent": 0.0}, "structure": {"cell": {"a": 12.404, "b": 5.639, "c": 19.31}, "sites": [["Ba", "4c", 0.0559, 0.25, 0.2098], ["Ba", "4c", 0.167, 0.25, 0.6703], ["Zn", "4c", 0.0111, 0.25, 0.4062], ["Zn", "4c", 0.4299, 0.25, 0.5734], ["Te", "4c", 0.2253, 0.25, 0.0476], ["Te", "4c", 0.3604, 0.25, 0.8396], ["Cl", "4c", 0.0609, 0.25, 0.8437], ["Cl", "4c", 0.1214, 0.25, 0.4972], ["Cl", "4c", 0.3027, 0.25, 0.2611], ["Cl", "4c", 0.44, 0.25, 0.4582], ["O", "4c", 0.3403, 0.25, 0.7457], ["O", "4c", 0.3568, 0.25, 0.0931], ["O", "8d", 0.0352, 0.5063, 0.3389], ["O", "8d", 0.1691, 0.0068, 0.1034]], "relaxed_in": "r²SCAN", "starting_structure": "a calculated one from the Materials Project"}, "ground_state": {"method": "r²SCAN", "program": "dft", "energy_above_hull_meV_per_atom": 0, "magnetic_order": "none"}, "notes_on_the_results": {"notes": ["Every transition is moved up by 0.87 eV, which makes the least direct gap 5.19 eV, as in HSE06. That is also its band gap, to within 0.02 eV.", "The transition across r²SCAN's least direct gap, at Γ, is weak: its Kane energy 2|p|²/m is 0.09 eV, as a mean over polarisations (0.00 along a, 0.00 along b and 0.27 along c). The first transition at that point whose mean Kane energy is 1 eV or more lies 0.41 eV higher.", "The polarisations' onsets lie close together: their spread, from where one reaches 1 per μm to where all do, is 0.04 eV.", "Up to 12 eV, the mean ε₂, smoothed by 0.1 eV, has peaks of 2.9 at 6.5 eV, 4.2 at 9.1 eV and 3.6 at 10.9 eV.", "Spin–orbit coupling, which is left out, narrows the least direct gap by 0.05 eV, and may move the onsets by as much.", "The onsets share the error of HSE06's gap. In our tests on crystals other than halides to which it gave 4 to 6 eV, HSE06 missed 14 measured band gaps by 0.4 eV on average, nearly always too narrow, and 28 edges of absorption by as much, either way."]}, "run_times": {"this_property": ["HSE06 single point with band energies (64 atoms, 4 k-points, bands at 8 k-points): 2.6 min on 32 vCPUs (Intel Xeon).", "r²SCAN single point with independent-particle optics (64 atoms, 16 k-points, 8-point k-mesh for the optics, 574 bands, k·p interpolation between the k-points): 3.7 min on 16 vCPUs (Intel Xeon).", "r²SCAN single point with independent-particle optics (64 atoms, 16 k-points, 1 k-point for the optics, 172 empty bands): 55 s on 16 vCPUs (AMD EPYC).", "Together these used 2.6 vCPU-hours."]}}